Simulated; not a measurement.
{"formula": "Ba4SnP4", "space_group": "P4_2/nmc", "property": "lattice thermal conductivity", "of": {"temperature_K": 300}, "method": {"name": "the phonons' Boltzmann equation with three-phonon, four-phonon and isotope scattering, and wave-like tunnelling between branches, on forces from r²SCAN+rVV10", "program": "The DFT code, phono3py 4.13 and FourPhonon 1.3, with our own scripts for the force constants", "known_error": "In our test of r²SCAN near 300 K on 44 crystals that are bonded in three dimensions, it lay typically 13% above single crystals' measured values and 50% above polycrystals', and one in ten was off by a factor of 2."}, "notes": ["The crystal is taken as perfectly ordered, and any mixing of its elements on one kind of site, as in a solid solution, would usually lower the conductivity, and greatly if their masses differ widely.", "The conductivity is a mean over directions, for the perfect lattice as it is at 0 K, whether or not that survives to this temperature.", "The force constants were fitted to the forces in 66 randomly displaced supercells, with Born charges found by perturbation theory with r²SCAN.", "The strongest bonds set the cubic forces' share, which says little of a loosely held atom.", "The carriers' medians are weighted by the heat that each mode carries, and that of the free path needn't be the product of the other two. These medians follow whichever modes still carry the heat, so more scattering can raise them.", "Branches are counted from the lowest at each wavevector.", "The phonons' mesh has 441 wavevectors, and a listed mode's share of the heat is that of all its equivalent wavevectors together. The modes nearest Γ also stand for the longer waves that the mesh misses, so their shares, and those of the lowest frequencies, depend on the mesh.", "Tunnelling between branches is in the conductivity, and is left out of the shares of the heat and of the medians.", "Wavevectors q are in the reciprocal axes of the conventional cell.", "The values leave out spin–orbit coupling."], "caution": "The crystal's structure or ground state is in some doubt; see the notes after the results.", "values": {"conductivity_W_per_m_K": 1.7, "conductivity_by_axis_W_per_m_K": {"a": 1.7, "b": 1.7, "c": 1.7}, "isotopically_pure_conductivity_W_per_m_K": 1.7, "conductivity_in_100_nm_grains_W_per_m_K": 1.0, "conductivity_by_axis_within_one_100_nm_grain_W_per_m_K": {"a": 1.1, "b": 1.1, "c": 1.0}, "frequency_below_which_heat_is_carried_in_100_nm_grains_cm-1": {"50%": 35, "90%": 83}, "percent_of_heat_by_the_lowest_three_branches_in_100_nm_grains": 67, "lattice_thermal_diffusivity_mm2_per_s": 1.4, "isochoric_heat_capacity_MJ_per_m3_K": 1.2, "heat_carriers": {"median_free_path_nm": 57, "median_speed_km_per_s": 2.0, "median_lifetime_ps": 25, "percent_of_heat_capacity_that_carries_half_the_heat": 0.43}, "frequency_below_which_heat_is_carried_cm-1": {"50%": 28, "90%": 65}, "percent_of_heat_by_frequency_cm-1": {"0 to 20": 32, "20 to 30": 26, "30 to 40": 18, "40 to 50": 8, "50 to 60": 5, "60 to 70": 3, "70 to 80": 2, "80 to 90": 2, "over 90": 5}, "percent_of_heat_by_branch": {"1": 32, "2": 21, "3": 27, "4": 2, "5": 1, "6": 1, "7 to 54": 16}, "modes_that_carry_the_most_heat": [{"branch": 3, "at": "q = (1/7, 0, 1/9)", "equivalent_wavevectors": 8, "frequency_cm-1": 28, "speed_km_per_s": 3.7, "lifetime_ps": 43, "percent_of_heat": 7.5}, {"branch": 3, "at": "q = (1/7, 0, 0)", "equivalent_wavevectors": 4, "frequency_cm-1": 20, "speed_km_per_s": 3.8, "lifetime_ps": 57, "percent_of_heat": 5.9}, {"branch": 1, "at": "q = (1/7, 0, 0)", "equivalent_wavevectors": 4, "frequency_cm-1": 10, "speed_km_per_s": 2.0, "lifetime_ps": 190, "percent_of_heat": 5.5}, {"branch": 1, "at": "q = (1/7, 1/7, 1/9)", "equivalent_wavevectors": 8, "frequency_cm-1": 18, "speed_km_per_s": 2.0, "lifetime_ps": 75, "percent_of_heat": 3.4}, {"branch": 3, "at": "q = (1/7, 1/7, 1/9)", "equivalent_wavevectors": 8, "frequency_cm-1": 36, "speed_km_per_s": 3.7, "lifetime_ps": 19, "percent_of_heat": 3.0}, {"branch": 2, "at": "q = (0, 0, 1/9)", "equivalent_wavevectors": 2, "frequency_cm-1": 11, "speed_km_per_s": 2.0, "lifetime_ps": 190, "percent_of_heat": 3.0}, {"branch": 1, "at": "q = (0, 0, 1/9)", "equivalent_wavevectors": 2, "frequency_cm-1": 11, "speed_km_per_s": 2.0, "lifetime_ps": 190, "percent_of_heat": 3.0}, {"branch": 1, "at": "q = (1/7, 1/7, 0)", "equivalent_wavevectors": 4, "frequency_cm-1": 14, "speed_km_per_s": 1.9, "lifetime_ps": 140, "percent_of_heat": 2.9}], "heat_capacity_weighted_anharmonic_linewidth_percent_of_frequency": 3.1, "cubic_forces_at_classical_thermal_displacements_percent_of_harmonic": 20, "four_phonon_percent_of_heat_carrying_phonons_scattering": 8, "tunnelling_percent_of_conductivity": 8}, "structure": {"origin_choice": 2, "cell": {"a": 9.259, "c": 6.888}, "sites": [["Ba", "8g", 0.25, 0.021, 0.5767], ["Sn", "2a", 0.75, 0.25, 0.75], ["P", "8g", 0.25, 0.5231, 0.0434]], "relaxed_in": "r²SCAN+rVV10", "starting_structure": "a calculated one from the Alexandria database"}, "ground_state": {"method": "r²SCAN+rVV10", "program": "dft", "energy_above_hull_meV_per_atom": 32, "magnetic_order": "none"}, "notes_on_the_results": {"notes": ["The conductivity would be 9% higher without four-phonon scattering, and unchanged in the relaxation-time approximation.", "Our own correction for the longest sound waves, which phono3py's mesh samples poorly, gives 16% of the conductivity.", "The grains' walls are taken to scatter every phonon. The conductivity in grains includes 0.13 W/(m K) of tunnelling, which was calculated again with the walls' scattering added to the modes' widths. The values by axis within one grain include tunnelling.", "Tunnelling isn't calculated again for the mean values without four-phonon scattering and with one isotope of each element, but is held at 0.13 W/(m K).", "By the fitted force constants, the lowest optical mode at Γ is 49 cm⁻¹, moving the atoms mostly perpendicular to c, with 92% of its kinetic energy on Ba; and the lowest mode of the waves that double the cell, at X, is 35 cm⁻¹, moving the atoms mostly along c, with 71% of its kinetic energy on Ba, 16% on Sn and 13% on P. Under 40 cm⁻¹ the fit can be off by tens of cm⁻¹, and can hide a weak instability. A mode can be low because its atoms are heavy, so these shares needn't show which atom is held most loosely.", "A separate calculation of its harmonic spectrum, by frozen waves, found no imaginary mode at its own wavevectors.", "The remaining notes are on the crystal's structure and ground state.", "At its size, the gap in r²SCAN+rVV10 is typically 20 to 40% too narrow, by our tests, and can be under half the real one."]}, "run_times": {"this_property": ["Drawing of randomly displaced supercells: 2 s on 4 vCPUs (Intel Xeon).", "r²SCAN+rVV10 single point, 70 runs: from 10 s (54 atoms, 4 k-points) to 38 s (90 atoms, 2×2×2 k-mesh) on 16 vCPUs (AMD EPYC), summing to 22 min.", "r²SCAN DFPT permittivity and Born charges with their ground state (18 atoms, 72 k-points, further k-points of its own for the field's response): 67 s on 16 vCPUs (AMD EPYC).", "phono3py and FourPhonon, phonon Boltzmann transport with three-phonon scattering and randomly sampled four-phonon processes, after a fit of force constants to given forces (18 atoms, 441 three-phonon q-points): 2.7 min on 16 vCPUs (AMD EPYC).", "Together these used 7.0 vCPU-hours."]}}